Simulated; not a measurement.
{"film": "Cu", "face": "Cu(111)", "precursor": "Cu(P(CH3)3)(acac)", "co_reactants": ["(CH3)2NNH2"], "abbreviations": {"Hacac": "acetylacetone (enol), C5H8O2", "acac": "acetylacetonate, C5H7O2"}, "about": "A calculated cycle of thermal atomic layer deposition (ALD), in growth on one face of the film itself, so it says nothing of nucleation on another material. Its values are calculated, and use a measurement only where they say so. The precursor and the process may never have been tried, and volatility wasn't calculated. * marks an adsorbed species, (g) a gas and (s) a solid. Formulas show which atoms are joined, and no multiple bonds.", "caveat": "In rev-vdW-DF2's tests of this slab with Cl, CO and an adatom, a finer k-mesh than the energies' moved an energy of adsorption by up to 0.02 eV (1.4%), a wider cell (where the site was the same) by 0.03 eV (2.2%), and more held layers by 0.04 eV (3.0%), where the percentages are of those energies' mean size.", "series": ["Thermal ALD on Cu(111) with (CH3)2NNH2, in which the metal's precursor changes", "Thermal ALD on Cu(111) from Cu(P(CH3)3)(acac), in which the co-reactant changes", "Thermal ALD from Cu(P(CH3)3)(acac) and (CH3)2NNH2, in which the film or its face changes"], "conditions": "Cu(P(CH3)3)(acac) at 10 Pa for 2 s, then (CH3)2NNH2 at 100 Pa for 10 s, each followed by 5 s in vacuum.", "method": {"slab": "The slab was cut from the crystal at rev-vdW-DF2's lattice (a = 3.608 Å), and is 6.2 Å thick, with its lowest 50% of atoms held.", "dft": "Plane-wave PAW DFT in our DFT code. Each adsorbed fragment and each step was calculated alone on a slab about 11 to 14 Å wide. Learned potentials proposed poses and paths, and rev-vdW-DF2 gave the structures and the adsorbates' harmonic vibrations. r²SCAN+rVV10, optB88-vdW and RPBE are single points on those. optB88-vdW is close kin to rev-vdW-DF2, so their agreement shows little. RPBE has no dispersion, and can leave a molecule unbound on those structures, which acts as a false barrier to its landing, so its kinetics means little for bulky precursors.", "network": "The steps were listed by rule: the loss of each ligand, the scissions of small fragments, chosen transfers of H and of ligands, and the ways to volatile products. A step outside that list may be faster. A metal complex or silane that any of our cycles doses is taken only in the pose in which it lands, even where a step makes it on the face. Some have a form that is lower by 0.2 to about 2 eV, so such a step can be far too slow. A larger ligand breaks down only by the one or two routes that a rough search with the learned potential PET-MAD found easiest, and takes H in one order. That choice matters: for one Ru precursor, adding other cycles' carbon fragments cut the growth 7 to 600 times, and the precursor's own deposition thousands of times.", "rates": "Harmonic transition-state theory, on the adsorbates' own modes less a saddle's lowest, with those under 50 cm⁻¹ raised to that, and ideal gases with their full entropy. There's no tunnelling, and equivalent paths count once. Diffusion and a molecule's landing in its adsorbed state are assumed to have no barrier. An atom joins or leaves a solid, with no barrier, as a bare adatom. On a flat face a lone one usually lies well above the solid, so the last ligand may leave more easily at a real step or island. A metal atom can also do so with one of the face's O, as at a kink, and in a further run with one halogen. Either can give etching, which may or may not be real. Where DFT's layers of a compound film's own elements, or of Al or Zn, gather into islands, atoms also pass straight between those and the solids, which can speed etching as well as growth, though a step's values are a lone adatom's. Other atoms first have to leave theirs.", "simulation": "Our own mean-field rate equations, with 15 sites a nm² and nothing fitted to measurements, ran from the clean face for up to 100 cycles. Residues can go on building up for thousands, so even a growth that isn't marked as still changing may later fall, or stop. By-products never return, one with a metal, Si or B but no C or H leaves no faster than its vapour pressure in that functional allows (where it isn't also a reactant, and the calculated solids and 100 Pa of O2 can make it up; RPBE's is often many powers of ten above the others', and can give false etching), and the face keeps its structure. In a cycle, residues stay on top and block the face, and a solid that their chemical potentials favour is only noted. The precursor was also run by itself, on the steps that all its cycles on this face share, and once more with its metal's carbides, nitrides, oxides and phosphides free to grow and one atomic layer of the film within reach. Any carbon of its own can also become graphite, with no barrier, in a third such run, and in no other. In those three its own O, and its N except on a nitride, are crowded as its other fragments are. No other solid has a surface of its own, so the model can miss the growth of an oxide that ends a real window. The cycles ended sooner only where they repeated exactly, or were very slow to integrate. Any others are marked as still changing if their deposit varied by over 5% plus 0.005 atoms a nm² in the last 30, unless they swing. A swing's mean can depend on the time steps. Bare foreign adatoms that are under 1e-20 a site name no solid, unless the face also holds islands of them, or bare carbon chains.", "crowding": "A fragment's binding weakens as in DFT's layers of it, or of one with the same two or more atoms other than H, and steeply beyond the densest, which a small cell can make too sharp for a large ligand. Any other, and NH3, is raised by the layer's spreading pressure times its van der Waals footprint, and if it's volatile by at most its binding. Any attraction in DFT's layers is left out, unless single atoms gather into islands. A gas with a calculated vapour pressure counts as volatile above 1e-4 Pa, a sharp switch that can itself start or stop the growth. Only this cycle's own layers lend their curves, so another cycle on this face may crowd the same fragment differently. A molecule that may lie on top of the layer takes almost no room, so one that evaporates slowly can pile up past a layer. A metal complex's saddle is raised as its reactants are, and any other by the mean of its two sides. There are no hydrogen bonds between unlike species, so NH3 and H2O are hindered too much. In 5678 of our rev-vdW-DF2 calculations of a fragment or a saddle in a layer of another, made after this rule was chosen, the mean rise was 0.52 eV, and 0.80 eV by this rule, whose mean error was 0.50 eV (77% of the rises' mean size). 40% of those layers were of O, CO, Cl or F, and 75% on pure metals. A full layer can jam, since a step's products need their whole size in it, which can give a false lack of growth. Growth can be very sensitive to those sizes: making one residue 7% smaller cut one cycle's a hundredfold, and giving fragments that differ only in H their own sizes, in place of one, moved some onsets by over 200 K, in several functionals alike. The model also assumes that H crowds only H, that bare metal atoms crowd only each other, that a co-reactant's own O, N, halogen, Si, B, Al or Zn species crowd only each other (but for O beside a halide or oxide precursor), and that all the rest crowd each other. In DFT's layers those groups do crowd each other. The assumption stands in for a real layer's defects and for reactions on top of it, so the groups' amounts can add up to more than a real face holds. One further run has a single group. Where a layer was calculated in two cells, and its lone fragment binds more strongly in the wider one than in the narrower, that gain is left out, as is any smaller repulsion."}, "checks_against_measurements": ["This model missed our pass mark against published processes (70% of each outcome right, and temperatures within 50 K, better than guessing their median and 75% in order). So did an earlier version, whose cases guided its changes. It ran at its own doses, on flat faces, and is fitted to no case, but wasn't built blind to any. Growth counted, self-limited or not, at any temperature that the paper tried, unless one foreign solid stayed favoured. The figures are rev-vdW-DF2's. Its new cases are too few for a pass. Of 6 processes that grew the metal, it grew it in 3, but all of those are just old cases with one more dose. In 6 that grew an oxide or a nitride, it grew no metal, but nothing else either. For 7 precursors, its temperatures of decomposition were a mean 219 K from the published ones (42% of the absolute temperature; +162 K with its sign), or 120 K (23%; +40 K) if their carbon can become graphite, against 85 K for guessing their median. Many of the published ones are only upper bounds, and one is disputed. On the old cases, which are no test of the changes, it grew the metal in 19 of the 24 that did (RPBE in 4, and rev-vdW-DF2 in 2 if every adsorbate crowds every other), and wrongly in 3 of the 11 that didn't. It was off by 78 K (16%; +58 K) in 18 lowest reported temperatures of growth, against 47 K for guessing, and by 267 K (50%; +255 K) in 8 of decomposition, or 126 K (24%; +37 K) with graphite, against 86 K. Temperatures outside 50 to 650 °C count as those ends, and without graphite 9 of the 15 precursors didn't decompose below 650 °C. Most of the processes that grew the metal burn the ligands of Ru, Rh or Ir, and none confirms the model's growth from a chloride, or of a silicide or an aluminide.", "The model also missed our pass mark on published processes for Co, Cu, Ni, Pt, W and four nitrides, with no silicide or aluminide among them. They were listed beforehand, but the model was then changed after runs on closely related cycles, and a few weren't calculated. In rev-vdW-DF2 it grew the metal in 13 of 15 that did (7 if every adsorbate crowds every other, and 4 in RPBE), though two of those were only a Cu precursor's own decomposition. The count stayed at 13 until more of nitrogen's steps were added, which made it 14, but that came after these results had been seen, so the gain is no test. It grew the metal in just 2 of 12 more that had been set aside as poorer tests. It grew a conducting nitride in 2 of 10 that did, and only from 450 °C. Of 28 that gave an oxide, another nitride or nothing, it wrongly grew the conductor in 11 (4 with that crowding), and nothing in 14. With O₂ or O₃ as the only co-reactant, all 12 processes of Co, Cu, Ni and W really gave oxides, but it gave the metal in 7. It was off by a mean 122 K (23% of the absolute temperature; +89 K with its sign) in 11 lowest reported temperatures of growth, most of all on the nitrides, against 79 K for guessing their median. In 11 temperatures of decomposition, many only bounds and none on Cu or Ni, it was off by 264 K (51%; +264 K), or 135 K (26%; +84 K) with graphite, against 66 K. Those figures count as 650 °C the 2 that didn't grow below that, and the 7 that didn't decompose (1 with graphite).", "Against the tabulated enthalpies of 26 whole reactions of 12 precursors (halides, carbonyls and RuO₄), for each molecule of precursor, the mean absolute error was 1.57 eV (47% of the mean size) in rev-vdW-DF2, 1.59 (47%) in r²SCAN+rVV10, 1.94 (57%) in optB88-vdW and 1.76 (52%) in RPBE. Every one was too far uphill in every method, so the methods' spread doesn't show this error. VASP repeated three of them in all but RPBE, and was a further 0.05 to 0.36 eV uphill (2% to 13% of the error). In rev-vdW-DF2, 93 differences between them of over 0.3 eV (5.1 on average) were 15% off, and 95% had the right sign. So rev-vdW-DF2 missed our pass mark (0.5 eV and 15%). For 3 that burn two precursors' ligands, the mean absolute error was 5.53 eV (8.9% of the mean size) in rev-vdW-DF2, 4.46 (7.1%) in r²SCAN+rVV10, 5.67 (9.1%) in optB88-vdW and 4.88 (7.8%) in RPBE. So rev-vdW-DF2 missed our pass mark (the same).", "Against 15 barriers of small molecules on Ru, Rh, Ir and NiAl, derived from measurements (three are those of functionals that match molecular beams, one of them RPBE), the mean absolute error was 0.41 eV (46% of the mean size) in rev-vdW-DF2, 0.50 (55%) in r²SCAN+rVV10, 0.35 (39%) in optB88-vdW and 0.16 (18%) in RPBE. On average rev-vdW-DF2 put the 7 from the gas 0.56 eV (77%) too low, the 5 splittings on the surface 0.29 eV (31%) too low and the 3 recombinations 0.28 eV (22%) too high. In rev-vdW-DF2, 29 differences between them of over 0.2 eV (0.87 on average) were 58% off, and 86% had the right sign. So rev-vdW-DF2 missed our pass mark (0.2 eV and 25%, with differences under 50% off and 85% right in sign). RPBE met it. Trends between faces are barely tested. No measured case had a halogen, a precursor or a large ligand, or was on Mo or a silicide.", "Against 9 binding energies of H, O and small molecules on Ru, Rh and Ir, derived from measurements, the mean absolute error was 0.33 eV (29% of the mean size) in rev-vdW-DF2, 0.49 (43%) in r²SCAN+rVV10, 0.33 (29%) in optB88-vdW and 0.29 (25%) in RPBE. In rev-vdW-DF2, all of them were too strong. RPBE's error is mostly that of NH₃ and two alkanes, which it binds too weakly or not at all. In rev-vdW-DF2, 7 differences between them of over 0.2 eV (0.61 on average) were 25% off, and 100% had the right sign. So rev-vdW-DF2 missed our pass mark (0.2 eV and 25%, with differences under 50% off and 85% right in sign). Trends between faces are barely tested. No measured case had a halogen, a precursor or a large ligand, or was on Mo or a compound."], "this_network": {"fragments": 96, "steps": {"with a saddle": 149, "with an estimated top": 2}, "layers": 19}, "how_steps_are_given": "Each functional's list is the reaction energy and the barrier (electronic, in eV), and log10 of the rate constant per second at 200, 300 and 400 °C. All are for the bare face, and count from reactants that lie apart, so crowding changes them. A rate is the constant times each reactant's coverage, and a landing's is for one site at its dose's pressure. The bonds and the prefactor are rev-vdW-DF2's, and the prefactor goes with the electronic barrier at 300 °C. The lists of fastest steps rank only scissions, chosen transfers and desorption, and not additions or most other reverse steps, which may be faster.", "cycle": {"simulation": "rev-vdW-DF2's at 275 °C", "outcome": "self-limited growth, with solid C favoured", "its last cycle's balance for each Cu atom, to two figures, without traces but with side reactions, which an endless supply of gas can make huge": "2 Cu(P(CH3)3)(acac)(g) + 0.23 (CH3)2NNH2(g) → Cu(s) + 0.99 Cu(acac)2(g) + 2 P(CH3)3(g) + 0.23 CH3NCH2(g) + 0.22 NH3(g)", "route": "One closed route along that cycle's net flows, for one unit of Cu. Others run beside it, so its net reaction needn't be the balance. On balance this route takes up no (CH3)2NNH2.", "net": {"reaction": "2 Cu(P(CH3)3)(acac)(g) → Cu(s) + Cu(acac)2(g) + 2 P(CH3)3(g)", "electronic energy, and free energy at 200, 300 and 400 °C with each gas at 1 bar, in eV": {"rev-vdW-DF2": [0.54, -0.07, -0.18, -0.28], "r²SCAN+rVV10": [0.28, -0.33, -0.44, -0.55], "optB88-vdW": [0.55, -0.06, -0.17, -0.28], "RPBE": [0.63, 0.02, -0.09, -0.19]}, "agreement": "The functionals agree on the sign at 300 °C, where they differ by up to 0.35 eV, or 159% of its mean size.", "by_other_methods": {"about": "Enthalpy at 298 K, partly from measurement. The gases and the solid's free atoms are in each method, in Gaussians, with rev-vdW-DF2's vibrations. The atoms condense by their elements' measured enthalpies of sublimation (CRC Handbook, 2000), and a compound forms from its elements in rev-vdW-DF2. It has no spin–orbit coupling, whose lowering of a heavy atom would put deposition further downhill. No rate or simulation uses it. Against the tabulated enthalpies of 12 reductions of gaseous halides and oxides by H₂, the mean absolute error was 0.46 eV (20% of the mean size) in ωB97M-V, 0.55 (23%) in ωB97M(2) and 0.35 (15%) in CCSD(T). So ωB97M-V missed our pass mark (0.5 eV and 15%). On the 26 reactions by which the slabs' methods were checked, the mean absolute error was 0.72 eV (21% of the mean size) in ωB97M-V, 0.85 (25%) in ωB97M(2) and 0.32 (9.4%) in CCSD(T). On the 3 that burn ligands, the mean absolute error was 1.68 eV (2.7% of the mean size) in ωB97M-V, 1.68 (2.7%) in ωB97M(2) and 0.32 (2.1%) in CCSD(T) (on the 1 that gave a value). No scored case had Rh or Ir.", "enthalpy_at_25_°C_eV": {"ωB97M-V": 0.35, "ωB97M(2)": 1.18}}}, "doses": [{"dose": "Cu(P(CH3)3)(acac)", "sum": "2 Cu(P(CH3)3)(acac)(g) → Cu(s) + Cu(acac)2(g) + 2 P(CH3)3(g)", "steps": [{"step": "Cu(P(CH3)3)(acac)(g) → Cu(P(CH3)3)(acac)*", "times": "2", "rev-vdW-DF2": [-1.8, 0.0, 3.7, 3.7, 3.6], "r²SCAN+rVV10": [-2.34, 0.0, 3.7, 3.7, 3.6], "optB88-vdW": [-2.01, 0.0, 3.7, 3.7, 3.6], "RPBE": [0.26, 0.26, -4.7, -4.1, -3.6]}, {"step": "Cu(P(CH3)3)(acac)* → Cu(acac)* + P(CH3)3*", "times": "2", "rev-vdW-DF2": [-0.07, 0.37, 8.0, 8.7, 9.2], "r²SCAN+rVV10": [-0.1, 0.32, 8.6, 9.2, 9.6], "optB88-vdW": [0.0, 0.39, 7.8, 8.6, 9.1], "RPBE": [-0.36, 0.61, 5.4, 6.6, 7.4], "bonds_at_the_saddle": "Cu–P 2.53 Å", "log10_prefactor": 12.0}, {"step": "Cu(acac)* → Cu* + acac*", "rev-vdW-DF2": [0.57, 0.67, 5.7, 7.0, 7.8], "r²SCAN+rVV10": [0.52, 0.65, 5.9, 7.1, 7.9], "optB88-vdW": [0.53, 0.62, 6.3, 7.4, 8.2], "RPBE": [0.96, 1.08, 1.3, 3.3, 4.7], "bonds_at_the_saddle": "Cu–O 2.54 Å", "log10_prefactor": 12.8}, {"step": "Cu(acac)* + acac* → Cu(acac)2*", "rev-vdW-DF2": [0.04, 0.14, 10.9, 11.1, 11.3], "r²SCAN+rVV10": [0.05, 0.14, 10.8, 11.1, 11.3], "optB88-vdW": [-0.02, 0.09, 11.4, 11.6, 11.7], "RPBE": [0.54, 0.54, 7.2, 8.2, 9.0], "bonds_at_the_saddle": "Cu–O 2.41 Å", "log10_prefactor": 12.4}, {"step": "Cu(acac)2* → Cu(acac)2(g)", "rev-vdW-DF2": [1.55, 1.55, 1.6, 4.4, 6.4], "r²SCAN+rVV10": [2.0, 2.0, -3.2, 0.4, 2.9], "optB88-vdW": [1.8, 1.8, -1.0, 2.2, 4.5], "RPBE": [-0.94, 0.0, 13.0, 13.1, 13.1], "log10_prefactor": 18.0}, {"step": "P(CH3)3* → P(CH3)3(g)", "times": "2", "rev-vdW-DF2": [1.46, 1.46, 1.7, 4.2, 6.0], "r²SCAN+rVV10": [1.77, 1.77, -1.5, 1.5, 3.7], "optB88-vdW": [1.51, 1.51, 1.2, 3.8, 5.6], "RPBE": [0.48, 0.48, 12.2, 12.8, 13.1], "log10_prefactor": 17.1}, {"step": "Cu* → Cu(s)", "reaction_energy_eV": {"rev-vdW-DF2": -0.81, "r²SCAN+rVV10": -0.97, "optB88-vdW": -0.76, "RPBE": -0.7}}]}]}, "competing_reactions": {"fastest_steps_of_each_reactant_and_ligand": {"Cu(P(CH3)3)(acac)*": [{"step": "Cu(P(CH3)3)(acac)* → Cu(P(CH3)3)* + acac*", "rev-vdW-DF2": [0.33, 0.37, 9.1, 9.7, 10.2], "r²SCAN+rVV10": [0.28, 0.33, 9.5, 10.1, 10.5], "optB88-vdW": [0.36, 0.37, 9.0, 9.7, 10.2], "RPBE": [0.06, 0.37, 9.0, 9.7, 10.2], "bonds_at_the_saddle": "Cu–O 2.34 Å", "log10_prefactor": 13.0}, {"step": "Cu(P(CH3)3)(acac)* → Cu(acac)* + P(CH3)3*", "values": "as above"}, {"step": "Cu(P(CH3)3)(acac)* + H* → Cu(P(CH3)3)* + Hacac*", "note": "Its top isn't a converged saddle, but is held where a learned potential's was.", "rev-vdW-DF2": [0.24, 0.9, 4.6, 6.2, 7.4], "r²SCAN+rVV10": [0.56, 1.08, 2.7, 4.6, 6.0], "optB88-vdW": [0.27, 0.95, 4.1, 5.8, 7.0], "RPBE": [-0.36, 0.87, 4.9, 6.5, 7.6], "log10_prefactor": 14.2}, {"step": "Cu(P(CH3)3)(acac)* → Cu(P(CH3)3)(acac)(g)", "rev-vdW-DF2": [1.8, 1.8, -0.5, 2.7, 4.9], "r²SCAN+rVV10": [2.34, 2.34, -6.2, -2.0, 1.0], "optB88-vdW": [2.01, 2.01, -2.7, 0.9, 3.4], "RPBE": [-0.26, 0.0, 13.0, 13.1, 13.1], "log10_prefactor": 18.6}], "(CH3)2NNH2*": [{"step": "(CH3)2NNH2* → (CH3)2NNH2(g)", "rev-vdW-DF2": [0.9, 0.9, 8.6, 10.1, 11.1], "r²SCAN+rVV10": [1.18, 1.18, 5.6, 7.6, 9.0], "optB88-vdW": [0.96, 0.96, 8.0, 9.6, 10.7], "RPBE": [-0.2, 0.0, 13.0, 13.1, 13.1], "log10_prefactor": 18.0}, {"step": "(CH3)2NNH2* → N(CH3)2* + NH2*", "rev-vdW-DF2": [-0.48, 0.88, 5.5, 6.9, 8.0], "r²SCAN+rVV10": [-0.72, 0.86, 5.7, 7.1, 8.1], "optB88-vdW": [-0.5, 0.81, 6.2, 7.5, 8.5], "RPBE": [-0.37, 0.84, 5.9, 7.3, 8.3], "bonds_at_the_saddle": "N–N 2.17 Å", "log10_prefactor": 14.7}, {"step": "(CH3)2NNH2* → CH3N(CH2)NH2* + H*", "rev-vdW-DF2": [0.58, 1.16, 2.6, 4.5, 5.8], "r²SCAN+rVV10": [0.41, 1.21, 2.1, 4.0, 5.4], "optB88-vdW": [0.66, 1.23, 1.9, 3.9, 5.3], "RPBE": [0.77, 1.17, 2.5, 4.4, 5.7], "bonds_at_the_saddle": "C–H 1.92 Å", "log10_prefactor": 14.7}], "acac*": [{"step": "acac* → CH3C(O)CHC(CH2)O* + H*", "rev-vdW-DF2": [0.44, 1.16, 1.4, 3.2, 4.5], "r²SCAN+rVV10": [0.18, 1.05, 2.5, 4.1, 5.3], "optB88-vdW": [0.57, 1.29, -0.1, 2.0, 3.5], "RPBE": [0.95, 1.57, -3.0, -0.4, 1.4], "bonds_at_the_saddle": "C–H 1.68 Å", "log10_prefactor": 13.4}, {"step": "acac* → CH3C(CH)O* + CH3CO*", "rev-vdW-DF2": [1.1, 1.28, -0.8, 1.4, 3.1], "r²SCAN+rVV10": [1.03, 1.26, -0.6, 1.6, 3.2], "optB88-vdW": [1.2, 1.38, -1.9, 0.6, 2.3], "RPBE": [1.09, 1.5, -3.2, -0.5, 1.4], "bonds_at_the_saddle": "C–C 2.19 Å", "log10_prefactor": 12.7}], "P(CH3)3*": [{"step": "P(CH3)3* → P(CH3)3(g)", "values": "as above"}, {"step": "P(CH3)3* → P(CH3)2* + CH3*", "rev-vdW-DF2": [0.85, 1.66, -4.4, -1.4, 0.7], "r²SCAN+rVV10": [0.63, 1.66, -4.4, -1.4, 0.8], "optB88-vdW": [0.95, 1.71, -4.9, -1.8, 0.4], "RPBE": [1.01, 1.84, -6.2, -2.9, -0.5], "bonds_at_the_saddle": "C–P 2.58 Å", "log10_prefactor": 13.3}]}, "the_precursor_alone": {"about": "One dose and purge of the precursor on the clean face at 400 °C, in rev-vdW-DF2's simulation.", "gases_given_off_less_taken_up_per_nm2": {"Cu(P(CH3)3)(acac)(g)": -88, "P(CH3)3(g)": 88, "Cu(acac)2(g)": 38, "CH2CO(g)": 6.7, "Hacac(g)": 5.1, "H2O(g)": 2.6, "CH3CCH(g)": 2.4}, "left_on_each_nm2": {"CH3C(C)O*": 2.9, "CH2CC*": 1.2, "O*": 1.1, "CH3CC*": 0.084, "CH3C(CH)O*": 0.054}, "one_of_its_routes": "Cu(P(CH3)3)(acac)(g) → 1/2 Cu(s) + 1/2 Cu(acac)2(g) + P(CH3)3(g)", "steps": [{"step": "Cu(P(CH3)3)(acac)(g) → Cu(P(CH3)3)(acac)*", "values": "as above"}, {"step": "Cu(P(CH3)3)(acac)* → Cu(acac)* + P(CH3)3*", "values": "as above"}, {"step": "Cu(acac)* → Cu* + acac*", "times": "1/2", "values": "as above"}, {"step": "Cu(acac)* + acac* → Cu(acac)2*", "times": "1/2", "values": "as above"}, {"step": "Cu(acac)2* → Cu(acac)2(g)", "times": "1/2", "values": "as above"}, {"step": "P(CH3)3* → P(CH3)3(g)", "values": "as above"}, {"step": "Cu* → Cu(s)", "times": "1/2", "values": "as above"}]}, "by_thermodynamics": {"about": "Each reactant's most favourable overall reaction by itself or with the film, whatever its rate, among the calculated solids and this network's gases, by rev-vdW-DF2's free energy at 300 °C.", "Cu(P(CH3)3)(acac)": {"reaction": "2 Cu(s) + Cu(P(CH3)3)(acac)(g) → Cu3P(s) + 3 C(s) + CO2(g) + 4 CH4(g)", "electronic energy, and free energy at 200, 300 and 400 °C with each gas at 1 bar, in eV": {"rev-vdW-DF2": [-2.34, -4.97, -5.47, -5.94], "r²SCAN+rVV10": [-2.42, -5.05, -5.55, -6.03], "optB88-vdW": [-2.23, -4.86, -5.36, -5.83], "RPBE": [-2.19, -4.82, -5.31, -5.79]}, "agreement": "The functionals agree on the sign at 300 °C, where they differ by up to 0.24 eV, or 4% of its mean size."}, "(CH3)2NNH2": {"reaction": "(CH3)2NNH2(g) → N2(g) + 2 CH4(g)", "electronic energy, and free energy at 200, 300 and 400 °C with each gas at 1 bar, in eV": {"rev-vdW-DF2": [-1.71, -3.26, -3.54, -3.81], "r²SCAN+rVV10": [-1.76, -3.32, -3.59, -3.87], "optB88-vdW": [-1.83, -3.38, -3.66, -3.94], "RPBE": [-2.3, -3.86, -4.13, -4.41]}, "agreement": "The functionals agree on the sign at 300 °C, where they differ by up to 0.59 eV, or 16% of its mean size."}}, "decomposition_in_the_gas": {"method": "Single points in Gaussian bases in our DFT code, on PBE0-D3(BJ) structures, for the single steps that a search with the learned potential OrbMol-v2 found likeliest. Saddles have transition-state theory's rates, and bonds that break without one a ceiling, from rejoining at every collision. The rates are for 10 Pa of the vapour in 100 Pa of N2, and are forward ones alone, so less is lost where the products rejoin. Surfaces, chains and routes of several steps aren't counted, and can be far faster. Against 5 measured rates of silanes' and aluminium alkyls' eliminations at high pressure, the rates were off by a mean factor of 18.1 in ωB97M-V, 19.8 in PBE0-D3(BJ) and 86.0 in r²SCAN-D4. As free-energy barriers, in ωB97M-V, 8 differences between them of over 0.2 eV (0.68 on average) were 29% off, and 100% had the right sign. So ωB97M-V missed our pass mark (tenfold, with differences under 50% off and 85% right in sign). No transition metal's rate was checked, nor the slowing at low pressure. These rates aren't in the simulation.", "Cu(P(CH3)3)(acac)": {"fastest_at_400_°C": "Cu(P(CH3)3)(acac) → Cu(acac) + P(CH3)3", "log10 of a ceiling on the calculated channels' forward rate per second at 200, 300 and 400 °C": {"ωB97M-V": [-0.7, 2.6, 4.8], "PBE0-D3(BJ)": [-2.0, 1.4, 3.9], "r²SCAN-D4": [-4.5, -0.6, 2.1], "ωB97M(2)": [-3.0, 0.6, 3.1], "CCSD(T)": [-1.6, 1.8, 4.1]}}, "(CH3)2NNH2": {"fastest_at_400_°C": "(CH3)2NNH2 → N(CH3)2 + NH2", "log10 of a ceiling on the calculated channels' forward rate per second at 200, 300 and 400 °C": {"ωB97M-V": [-9.6, -4.9, -1.7], "PBE0-D3(BJ)": [-8.5, -4.0, -1.1], "r²SCAN-D4": [-6.3, -2.5, 0.1], "ωB97M(2)": [-10.2, -5.3, -2.0], "CCSD(T)": [-9.4, -4.7, -1.6]}}}}, "simulated_growth": {"about": "Simulated every 25 °C. Growth is the metal's atoms a nm² in the last cycle, and counts from 0.15. It's unlimited, as in chemical vapour deposition, if it's over 30 or if a dose of the precursor by itself still deposits over a quarter as much after 200 to 1,900 s of it, on the shared steps, which lack any traps or routes that this cycle's add. That deposit may then still be changing, by tenfold or more. What one reactant deposits otherwise is named at about that share, and etching is a net loss of the metal. Such rates assume an endless supply of gas. Self-limited growth needn't be saturated, since the cycle may clear the residues that stop a reactant by itself. A window is where growth is self-limited, the metal's share of the deposit is within 9 at.% of the film's, the precursor doesn't go on depositing with its residues, and no foreign solid is named. One is named only if it's favoured at the end of every dose (in unlimited growth, of the precursor's), among the elements and the incomplete set of compounds, nearly all binary, that were calculated. The face also has to hold over one atom a nm² of each of its foreign elements, even if only in whole ligands, so a solid may be favoured within a window too. Of several, the one that gains most for each of its atoms is named, though another may be more stable. Where the cycles swing, and no solid passes that test in all of them, one that passes it in over half of them is named. All four functionals put every checked deposition from a halide, a carbonyl or RuO4 too far uphill, by about half of its enthalpy's mean size, so a lack of growth, or etching, may be false even where they agree.", "doubt": "The precursor's carbon has no sink in the model's main runs, so any that stays shuts the face, and limits the growth by assumption. A lack of deposition by the precursor alone, or a window's upper end, is therefore no sign that it's stable. In the other limit, if its carbon can also become graphite with no barrier, which may be too easy, the precursor alone first goes on depositing at 50 °C in rev-vdW-DF2. Only bare C atoms and chains become graphite, so any other fragments can jam the face, and delay that by over 100 K. Growth counts as self-limited at 275 and 450 to 625 °C in rev-vdW-DF2; 200, 325 and 375 to 650 °C in r²SCAN+rVV10; 250 and 500 to 600 °C in optB88-vdW, though it's unlimited at a lower temperature. Only thresholds tell the two apart, so it may still rise in step with the dose. At 325 °C in r²SCAN+rVV10 the cycles don't settle, but swing, and their mean is given. Such swings need the model's uniform layer, and may not be real. Near or below the simulated amounts of NH* and N*, DFT's layers rebuild the face or react, so their saturation is unsure, and a real face may go on reacting. Whether rev-vdW-DF2 has a window rests on which adsorbates are assumed to crowd each other.", "rev-vdW-DF2": {"outcomes": {"50 to 150 °C": "unlimited growth, with solid Cu3N (which is unstable to its elements at 300 °C, and so stands for an impure film) favoured", "175 °C": "no growth of Cu, with solid Cu3N (which is unstable to its elements at 300 °C, and so stands for an impure film) favoured", "200 °C": "no growth of Cu", "225 to 250 °C": "no growth of Cu, with solid C favoured", "275 °C": "self-limited growth, with solid C favoured", "300 °C": "unlimited growth", "325 to 425 °C": "unlimited growth, with solid C favoured", "450 to 625 °C": "self-limited growth", "650 °C": "unlimited growth, with solid C favoured"}, "°C": [100, 150, 200, 250, 300, 350, 400], "Cu in a cycle": [28000, 2500, 0.0063, 0.035, 640, 170, 48], "Cu from the precursor alone, with no sink for its carbon": [19000, 2100, 0.0054, 0, 0.014, 0.017, 0], "Cu from the precursor alone, if its residues can form solids, and its carbon graphite, with no barrier": [19000, 2100, 0.0055, 0, 0.014, 0.017, 0], "still_changing_in_the_last_cycle": "125 to 175 and 275 °C", "earlier_cycles_that_did_grow_where_the_last_doesn't,_if_ten_or_more": {"175 °C": 38}, "C left in broken ligands by its first dose": [0.78, 3.4, 10, 17, 17, 14, 13]}, "r²SCAN+rVV10": {"outcomes": {"50 to 175 °C": "unlimited growth, with solid Cu3N (which is unstable to its elements at 300 °C, and so stands for an impure film) favoured", "200 °C": "self-limited growth, with solid C favoured", "225 to 300 °C": "no growth of Cu, with solid C favoured", "325 °C": "self-limited growth, with solid C favoured", "350 °C": "unlimited growth, with solid C favoured", "375 to 600 °C": "self-limited growth, with solid C favoured", "625 to 650 °C": "self-limited growth"}, "°C": [100, 150, 200, 250, 300, 350, 400], "Cu in a cycle": [2700, 21000, 0.75, 0, 0.017, 44, 19], "Cu from the precursor alone, with no sink for its carbon": [2600, 13000, 0, 0, 0, 0.0063, 0.011], "Cu from the precursor alone, if its residues can form solids, and its carbon graphite, with no barrier": [2600, 13000, 0, 0, 0, 0.01, 0.021], "still_changing_in_the_last_cycle": "50 and 150 to 200 °C", "earlier_cycles_that_did_grow_where_the_last_doesn't,_if_ten_or_more": {"225 °C": 22}, "where_the_layer_swings_from_cycle_to_cycle_so_that_the_last_ones'_mean_is_given": "325 °C", "C left in broken ligands by its first dose": [4.6, 7.6, 13, 12, 17, 17, 16]}, "optB88-vdW": {"outcomes": {"50 to 175 °C": "unlimited growth, with solid Cu3N (which is unstable to its elements at 300 °C, and so stands for an impure film) favoured", "200 to 225 °C": "no growth of Cu, with solid Cu3N (which is unstable to its elements at 300 °C, and so stands for an impure film) favoured", "250 °C": "self-limited growth", "275 °C": "unlimited growth, with solid C favoured", "300 to 325 °C": "unlimited growth, with solid Cu3N (which is unstable to its elements at 300 °C, and so stands for an impure film) favoured", "350 °C": "unlimited growth", "375 to 475 °C": "unlimited growth, with solid C favoured", "500 to 600 °C": "self-limited growth", "625 to 650 °C": "unlimited growth, with solid C favoured"}, "°C": [100, 150, 200, 250, 300, 350, 400], "Cu in a cycle": [58000, 77000, 0.061, 0.38, 1400, 730, 140], "Cu from the precursor alone, with no sink for its carbon": [56000, 74000, 0.02, 0.01, 0.029, 0.029, 0], "the same if its residues can form solids": [56000, 74000, 0.025, 0.017, 0.029, 0.062, 0.11], "Cu from the precursor alone, if its residues can form solids, and its carbon graphite, with no barrier": [56000, 74000, 0.025, 0.017, 0.029, 0.062, 0.12], "still_changing_in_the_last_cycle": "175 to 200 °C", "earlier_cycles_that_did_grow_where_the_last_doesn't,_if_ten_or_more": {"200 °C": 53, "225 °C": 15}, "C left in broken ligands by its first dose": [0.081, 0.45, 4.9, 16, 17, 15, 12]}, "RPBE": {"outcomes": {"50 to 650 °C": "no growth of Cu"}, "°C": [100, 150, 200, 250, 300, 350, 400], "Cu in a cycle": [0, 0, 0, 0, 0, 0, 0], "Cu from the precursor alone, with no sink for its carbon": [0, 0, 0, 0, 0, 0, 0], "Cu from the precursor alone, if its residues can form solids, and its carbon graphite, with no barrier": [0, 0, 0, 0, 0, 0, 0], "C left in broken ligands by its first dose": [0, 0, 0, 0, 0, 0, 0], "at_400_°C_where_the_cycles_give_no_growth": {"left_on_each_nm2": {}, "most_limiting_step": "Cu(P(CH3)3)(acac)* → Cu(P(CH3)3)* + acac*, in the dose and purge of Cu(P(CH3)3)(acac). Its barrier on the bare face is 0.37 eV. Made ten times faster both ways, it raises the growth a few cycles later from 5.8e-06 to 4.7e-05, the most of 46 tried that pile up no residue. Over the last 20 of 200 more cycles the mean growth is 4.7e-05 with that haste, and 5.8e-06 without."}}, "rev-vdW-DF2, if every adsorbate crowds every other": {"50 to 175 °C": "unlimited growth", "200 °C": "self-limited growth, with solid Cu3N (which is unstable to its elements at 300 °C, and so stands for an impure film) favoured", "225 °C": "no growth of Cu", "250 °C": "no growth of Cu, with solid C favoured", "275 °C": "no growth of Cu", "300 °C": "self-limited growth", "325 to 350 °C": "unlimited growth, with solid Cu3N (which is unstable to its elements at 300 °C, and so stands for an impure film) favoured", "375 °C": "unlimited growth", "400 to 425 °C": "unlimited growth, with solid C favoured", "450 to 650 °C": "self-limited growth"}}, "one_simulated_cycle": {"about": "Cycle 100 of rev-vdW-DF2's simulation at 275 °C, on each nm². Only the largest amounts are given.", "doses": [{"dose": "Cu(P(CH3)3)(acac)", "gases_given_off_less_taken_up": {"Cu(P(CH3)3)(acac)(g)": -51, "P(CH3)3(g)": 51, "Cu(acac)2(g)": 26, "CH2CO(g)": 0.29, "NH3(g)": 0.23, "CH3CCH(g)": 0.046, "N2(g)": 0.021}, "left_after_its_purge": {"CH3C(CH)O*": 4.4, "N*": 3.6, "CH3C(C)O*": 0.72, "NH*": 0.48, "CN*": 0.35, "CH3CC*": 0.12}}, {"dose": "(CH3)2NNH2", "gases_given_off_less_taken_up": {"(CH3)2NNH2(g)": -6.0, "CH3NCH2(g)": 6.0, "NH3(g)": 5.5, "H2O(g)": 0.28, "CH3CCH(g)": 0.24, "H2(g)": 0.17, "N2(g)": 0.069}, "left_after_its_purge": {"CH3C(CH)O*": 4.3, "N*": 3.6, "NH*": 0.74, "CH3C(C)O*": 0.47, "CN*": 0.35, "CH3CC*": 0.2}}], "atoms_still_piling_up_in_each_cycle": {"H": 0.022, "C": 0.018, "O": 0.0053}}, "simulated_window_up_to_400_°C": {"rev-vdW-DF2": "none", "r²SCAN+rVV10": "none", "optB88-vdW": "250 °C", "RPBE": "none", "agreement": "The functionals disagree on whether there is one.", "rev-vdW-DF2, if every adsorbate crowds every other": "300 °C", "what the precursor's own deposition leaves of each window if its carbon can also become graphite with no barrier": {"optB88-vdW": "250 °C"}, "self-limited growth, without the window's other conditions": {"rev-vdW-DF2": "275 °C", "r²SCAN+rVV10": "200, 325 and 375 to 400 °C", "optB88-vdW": "250 °C", "RPBE": "none"}}}